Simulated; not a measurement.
{"formula": "NaRhP2O7", "space_group": "P2_1", "property": "spin–orbit splittings at the band edges", "method": {"name": "r²SCAN with spin–orbit coupling", "program": "dft", "known_error": "In our tests on 11 semiconductors with no atom heavier than tellurium, r²SCAN's split-off energies were typically 5% under the measured ones (in Carrier and Wei, arXiv:cond-mat/0403409), while its gaps are usually too narrow, and its spin splittings have had only one test against measurement (Sakano et al., arXiv:1205.3005)."}, "notes": ["The bands, and so the gap, were made self-consistent with spin–orbit coupling, with no atom moved.", "Coordinates of k are in the reciprocal axes of the conventional cell.", "The remaining notes are on the crystal's structure and ground state.", "In our tests on compounds of Rh, Ir, Pd, Pt or Au with oxygen or a halogen, the gap in r²SCAN was typically 30 to 50% narrower than HSE06's, which may itself be too wide."], "caution": "Some of these results are doubtful; see the notes after them.", "values": {"r²SCAN_gap_without_the_coupling_eV": 1.88, "r²SCAN_gap_with_the_coupling_eV": 1.88, "valence_top_at": "zone-boundary point k = (0.5, 0, −0.5)", "conduction_bottom_at": "near k = (0.24, 0, 0.22)", "valence_spin_splitting_meV": 0, "valence_spin_splitting_coefficient_α_eV_Å": 0.06, "conduction_spin_splitting_meV": 9}, "structure": {"cell": {"a": 4.811, "b": 7.967, "c": 7.121, "beta": 106.97}, "sites": [["Na", "2a", 0.206, 0, 0.2481], ["Rh", "2a", 0.2242, 0.5639, 0.2298], ["P", "2a", 0.2171, 0.8289, 0.6159], ["P", "2a", 0.3908, 0.2603, 0.9919], ["O", "2a", 0.0571, 0.3574, 0.3233], ["O", "2a", 0.1412, 0.7244, 0.4315], ["O", "2a", 0.1752, 0.1171, 0.9491], ["O", "2a", 0.2583, 0.4341, 0.9925], ["O", "2a", 0.379, 0.9896, 0.594], ["O", "2a", 0.4038, 0.7665, 0.1347], ["O", "2a", 0.4308, 0.7146, 0.7841]], "relaxed_in": "r²SCAN", "starting_structure": "a guess, made by putting other elements into another crystal's structure, and relaxing or resizing it with learned potentials"}, "ground_state": {"method": "r²SCAN", "program": "dft", "energy_above_hull_meV_per_atom": 0, "magnetic_order": "none"}, "notes_on_the_results": {"notes": ["r²SCAN's gap with the coupling, 1.88 eV, is well under HSE06's with spin–orbit coupling, 3.52, which can make the spin splittings many times too large.", "Without the coupling, neither edge is a threefold level that lies clear of the other bands, so no split-off energy is given.", "Spins at the valence edge: the band's two branches lie within 1 meV of each other. Near the zone-boundary point k = (0.5, 0, −0.5) they part by 2αk, with a linear coefficient α of 0.06 eV Å along [0 1 0], under 0.05 along [1 0 −1], and next to nothing at right angles to both. The spins point towards the point or away from it, in a radial pattern, one way where k lies roughly along [0 0 1] and the other way where it lies across that. Their component along any one axis makes up at most 77% of their squared length, with each direction of k weighted by its splitting squared. Rashba's pattern makes up 3% of the spins' squared length, with the same weights.", "Spins at the conduction edge: the band's two branches lie 8.8 meV apart. The edge is a valley away from the k-points at which time reversal makes them meet, so it has no linear coefficient."]}, "run_times": {"this_property": ["r²SCAN+SOC single point with band energies (22 atoms, 45 k-points, with a search for the band edges over many further k-points): 41 s on 16 vCPUs (AMD EPYC)."]}}